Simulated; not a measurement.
{"formula": "Ca2LaMg9", "space_group": "R-3m", "property": "electric field gradients and quadrupole couplings", "method": {"name": "r²SCAN", "program": "dft", "known_error": "In our tests on 74 crystals, 83 quadrupole couplings of various elements lay typically 10% from the measured ones, and within 25% four times in five, though small ones can be far off."}, "notes": ["The gradients are for atoms at rest. Vzz is the tensor's principal value of largest size. A coupling is the size of eQVzz/h, for the isotope's tabulated quadrupole moment Q (Stone, IAEA, INDC(NDS)-0833, 2021). A site's number counts its element's sites in the structure's order."], "caution": "Some of these results are doubtful; see the notes after them.", "values": {"sites": {"Ca": {"Vzz_1e21_V_per_m2": -0.26, "asymmetry": 0.0, "isotope": "43Ca", "quadrupole_coupling_size_MHz": 0.257, "highest_NQR_line_MHz": 0.055}, "La": {"Vzz_1e21_V_per_m2": -1.53, "asymmetry": 0.0, "Vzz_axis": "along c", "isotope": "139La", "quadrupole_coupling_size_MHz": 7.64, "highest_NQR_line_MHz": 1.64}, "Mg1": {"Vzz_1e21_V_per_m2": -0.41, "asymmetry": 0.0, "isotope": "25Mg", "quadrupole_coupling_size_MHz": 1.99, "highest_NQR_line_MHz": 0.596}, "Mg2": {"Vzz_1e21_V_per_m2": -0.49, "asymmetry": 0.0, "isotope": "25Mg", "quadrupole_coupling_size_MHz": 2.34, "highest_NQR_line_MHz": 0.703}, "Mg3": {"Vzz_1e21_V_per_m2": -0.13, "asymmetry": 0.64, "isotope": "25Mg", "quadrupole_coupling_size_MHz": 0.626, "highest_NQR_line_MHz": 0.176}}}, "structure": {"cell": {"a": 6.152, "c": 29.914}, "sites": [["Ca", "6c", 0, 0, 0.1426], ["La", "3a", 0, 0, 0], ["Mg", "3b", 0, 0, 0.5], ["Mg", "6c", 0, 0, 0.3336], ["Mg", "18h", 0.1654, 0.8346, 0.2503]], "relaxed_in": "r²SCAN", "starting_structure": "a calculated one from the Alexandria database"}, "ground_state": {"method": "r²SCAN", "program": "dft", "energy_above_hull_meV_per_atom": 22, "magnetic_order": "none"}, "notes_on_the_results": {"notes": ["At La, a coarser mesh of k-points changes the gradient by 12%.", "At Ca, Mg1, Mg2 and Mg3, a coarser mesh of k-points may change the gradient by up to a quarter, or by 0.04 × 10²¹ V/m² where it is small."]}, "run_times": {"this_property": ["r²SCAN single point with electric field gradients (12 atoms, 784 k-points): 11 s on 16 vCPUs (AMD EPYC).", "r²SCAN single point with electric field gradients (12 atoms, 256 k-points): 16 s on 4 vCPUs (AMD EPYC).", "Together these used 4.0 vCPU-minutes."]}}